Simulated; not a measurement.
{"series": "Capture at the levels of Co_B in cubic BN", "what_changes": "the charge", "about": "These values are gathered from the members' own records, and the series may have further members that aren't given here. A pair of members is compared in the methods that have both. The methods disagree on it if two put it in opposite orders, each by more than any stated margin, and it's otherwise too close to tell if one is within that margin. Signs are counted likewise. A percentage is null where the mean size is within the margin. Agreement between methods doesn't show that they're right.", "quantities": [{"quantity": "the level above the valence band, in eV", "methods_and_checks": ["DFT, in supercells of 120 to 224 sites, with the screened hybrid HSE06, r²SCAN with 1/ε∞ of exact exchange (DD-r²SCAN), the middle-range hybrid HISS and plain r²SCAN. Each has its own band edges and its own curves, along the line between the two charges' minima. A small v is a vacancy. HSE06's levels passed their lab check, missing 55 measured ones, mostly in Si, Ge and GaN, by 0.13 eV on average (10% of the gap), while HISS's and r²SCAN's failed it. HSE06's differences within a host missed by 0.14 eV, nearly their own mean size, its only three in oxides were about 0.4 eV too shallow, and no gate oxide or silicon nitride was checked."], "members": [{"member": "(+1/0)", "note": "Its own record has further notes.", "HSE06": 1.01, "DD-r²SCAN": 1.24, "HISS": 1.11, "r²SCAN": 0.93}, {"member": "(0/-1)", "HSE06": 2.13, "DD-r²SCAN": 2.33, "HISS": 2.31, "r²SCAN": 1.95}], "agreement": {"margin": 0.03, "all methods": {"on_each_member's_sign": {"agree": 2, "disagree": 0}, "on_each_pair's_order": {"disagree": 0}}, "DD-r²SCAN against HSE06": {"on_each_member's_sign": {"agree": 2, "disagree": 0}, "on_each_pair's_order": {"disagree": 0}, "mean_difference": 0.215, "mean_absolute_difference_as_percent_of_the_mean_size": 13.7, "mean_absolute_difference_in_changes_between_members_as_percent_of_their_mean_size": 2.7}, "HISS against HSE06": {"on_each_member's_sign": {"agree": 2, "disagree": 0}, "on_each_pair's_order": {"disagree": 0}, "mean_difference": 0.14, "mean_absolute_difference_as_percent_of_the_mean_size": 8.9, "mean_absolute_difference_in_changes_between_members_as_percent_of_their_mean_size": 7.1}, "r²SCAN against HSE06": {"on_each_member's_sign": {"agree": 2, "disagree": 0}, "on_each_pair's_order": {"disagree": 0}, "mean_difference": -0.13, "mean_absolute_difference_as_percent_of_the_mean_size": 8.3, "mean_absolute_difference_in_changes_between_members_as_percent_of_their_mean_size": 8.9}}}, {"quantity": "the mean of the two charges' relaxation energies, in eV", "methods_and_checks": ["DFT, in supercells of 120 to 224 sites, with the screened hybrid HSE06, r²SCAN with 1/ε∞ of exact exchange (DD-r²SCAN), the middle-range hybrid HISS and plain r²SCAN. Each has its own band edges and its own curves, along the line between the two charges' minima. A small v is a vacancy. These missed their lab check: 20 in HSE06, mostly in GaN, were too large by 0.17 eV on average (53% of their mean), as an offset and not a factor, though changes within a host were good to 28%."], "members": [{"member": "(+1/0)", "note": "Its own record has further notes.", "HSE06": 0.5, "DD-r²SCAN": 0.52, "HISS": 0.55, "r²SCAN": 0.44}, {"member": "(0/-1)", "HSE06": 0.53, "DD-r²SCAN": 0.55, "HISS": 0.58, "r²SCAN": 0.47}], "agreement": {"margin": 0.03, "all methods": {"on_each_member's_sign": {"agree": 2, "disagree": 0}, "on_each_pair's_order": {"agree": 0, "disagree": 0}}, "DD-r²SCAN against HSE06": {"on_each_member's_sign": {"agree": 2, "disagree": 0}, "on_each_pair's_order": {"agree": 0, "disagree": 0}, "mean_difference": 0.02, "mean_absolute_difference_as_percent_of_the_mean_size": 3.9, "mean_absolute_difference_in_changes_between_members_as_percent_of_their_mean_size": 0.0}, "HISS against HSE06": {"on_each_member's_sign": {"agree": 2, "disagree": 0}, "on_each_pair's_order": {"agree": 0, "disagree": 0}, "mean_difference": 0.05, "mean_absolute_difference_as_percent_of_the_mean_size": 9.7, "mean_absolute_difference_in_changes_between_members_as_percent_of_their_mean_size": 0.0}, "r²SCAN against HSE06": {"on_each_member's_sign": {"agree": 2, "disagree": 0}, "on_each_pair's_order": {"agree": 0, "disagree": 0}, "mean_difference": -0.06, "mean_absolute_difference_as_percent_of_the_mean_size": 11.7, "mean_absolute_difference_in_changes_between_members_as_percent_of_their_mean_size": 0.0}}}, {"quantity": "the classical barrier to capturing a hole, in eV, where the level is in the gap and the curves give one under 2.5", "methods_and_checks": ["DFT, in supercells of 120 to 224 sites, with the screened hybrid HSE06, r²SCAN with 1/ε∞ of exact exchange (DD-r²SCAN), the middle-range hybrid HISS and plain r²SCAN. Each has its own band edges and its own curves, along the line between the two charges' minima. A small v is a vacancy. These missed their lab check: half of 16 in HSE06 were 0.12 to 2.3 eV where the measured activation energy is under 0.09, so a high one doesn't show that the real capture is slow."], "members": [{"member": "(+1/0)", "note": "Its own record has further notes. HSE06's, DD-r²SCAN's, HISS's and r²SCAN's rest on an extended curve."}, {"member": "(0/-1)", "note": "HSE06's, DD-r²SCAN's, HISS's and r²SCAN's rest on an extended curve."}]}]}